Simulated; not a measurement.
{"guest": "Hf", "face": "ScSi(010)", "about": "Hf in place of Si, from the face inwards. That bears on whether it gathers at the face of a growing film of ScSi, or is buried in it. The face was cut from the crystal with a = 3.98, b = 9.87, c = 3.66 Å, with Sc outermost.", "method": "Plane-wave PAW DFT in VASP 6.6.1, with its usual datasets at 450 eV. rev-vdW-DF2 made the structures, from the proposals of the learned potential PET-MAD. RPBE, BEEF-vdW and r²SCAN+rVV10 are single points on those, with all lengths scaled to each one's own lattice. The face is an ideal one, in a small cell with no other defect, and energies are electronic unless they say otherwise. The slab is Sc24Si24, 12.5 Å thick with its lowest 16 atoms held, in a cell of 0.58 nm² by 26.1 Å. Its k-mesh is 3×3 for structures and 4×4 shifted for energies, which are extrapolated from a Gaussian smearing of 0.2 eV, and have a dipole correction. The slab's runs have no spin, and each state was tested for a magnet from one start in rev-vdW-DF2. Against rev-vdW-DF2's, lengths are +1.2% in RPBE, +0.1% in BEEF-vdW, +0.2% in r²SCAN+rVV10. The guest is counted from solid Hf, and the atom that it replaces from solid Si, which needn't be in equilibrium with this compound.", "search": "One Si atom was replaced in each of 3 of its planes. At each site, PET-MAD relaxed 32 starts up to 1.5 Å off the site, and DFT the lowest one or two that stayed within 2.4 Å of it and left the other atoms on theirs. Any structure in which whole planes of the film had slid was set aside, even if lower, since these values are for the unfaulted film. The guest may be lower between the atoms, on top of the face, or where a neighbour has filled the site, none of which is sought here, and nor is any barrier.", "known_errors": ["Our check against measurements, mostly quoted ones, had only lone atoms in pure metals, with no halogen and only two on a lattice site. It added the interstitials' zero-point energies. For the deepest H's energy against the enthalpy of solution in the bulk, in 14 cases (H), rev-vdW-DF2 was off by a mean 0.11 eV (24% of their mean size), and by 21% in the changes between them, which met our mark. The first figure is 42% in RPBE, 52% in BEEF-vdW and 23% in r²SCAN+rVV10. For the face's state against the deepest, beside the enthalpy of segregation, in 15 cases (C, S, Si and H), rev-vdW-DF2 was off by a mean 0.29 eV (23% of their mean size), and by 56% in the changes between them, which missed our mark. The first figure is 25% in RPBE, 25% in BEEF-vdW and 30% in r²SCAN+rVV10. Those on a lattice site were off by 0.70 eV (50%) and 0.75 eV (79%), against measurements that we had marked beforehand as weak.", "In random samples, the differences between a case's states and tops moved by a mean 0.01 eV (1% of their mean size) and at most 0.10 eV, in 174 cases, with two more k-points each way in rev-vdW-DF2. Lone atoms' formation energies then moved by a mean 0.01 eV (1% of their mean size) and at most 0.14 eV, in 171 cases. The Bader charges' grid wasn't tested.", "Our DFT code, a second code with its own datasets, differed on the energies between states and tops by a mean 0.02 eV (1% of their mean size) and at most 0.14 eV, in 122 cases, and in r²SCAN+rVV10 by a mean 0.02 eV (1% of their mean size) and at most 0.15 eV, in 122 cases. It didn't repeat the formation energies.", "On lattice sites, a larger slab moved those differences in rev-vdW-DF2 by a mean 0.11 eV (13% of their mean size) and at most 0.53 eV, in 18 cases, and the formation energies by a mean 0.09 eV (5% of their mean size) and at most 0.59 eV, in 20 cases.", "Between the atoms, a larger slab moved those differences in rev-vdW-DF2 by a mean 0.08 eV (4% of their mean size) and at most 0.37 eV, in 9 cases, and the formation energies by a mean 0.05 eV (4% of their mean size) and at most 0.20 eV, in 9 cases.", "With three times the starts, on the same potential, 1 of 119 states and 1 of 15 tops were new or over 0.05 eV lower."], "sites": [{"site_under_the_outermost_atoms_Å": 0.4, "the_guest_lies": "in the site", "formation_energy_eV": {"rev-vdW-DF2": 3.19, "RPBE": 3.15, "BEEF-vdW": 3.24, "r²SCAN+rVV10": 3.52, "range": "0.37 eV, 11% of their mean size", "signs": "agree"}, "energy_over_that_at_5.4_Å_eV": {"rev-vdW-DF2": -0.55, "RPBE": -0.52, "BEEF-vdW": -0.5, "r²SCAN+rVV10": -0.5, "range": "0.05 eV, 10% of their mean size", "signs": "agree"}, "in_rev-vdW-DF2": {"move_off_the_site_Å": 0.65, "height_over_the_clean_face's_outermost_atoms_Å": 0.26, "nearest_neighbours_Å": {"Si": [2.76, 2.76], "Sc": [2.83, 2.83, 2.83, 2.83]}, "bader_charge_e": -0.24, "largest_move_of_a_film_atom_Å": 0.2, "it_and_its_neighbours_Å": "Hf 0.00 0.00 0.26; Si 0.00 -1.69 -1.92; Si 0.00 1.69 -1.92; Sc -2.10 1.88 0.01; Sc 2.10 1.88 0.01; Sc 2.10 -1.88 0.01; Sc -2.10 -1.88 0.01"}}, {"site_under_the_outermost_atoms_Å": 2.1, "the_guest_lies": "beside or over the vacancy, rather than in it", "formation_energy_eV": {"rev-vdW-DF2": 3.17, "RPBE": 3.01, "BEEF-vdW": 3.12, "r²SCAN+rVV10": 3.3, "range": "0.29 eV, 9% of their mean size", "signs": "agree"}, "energy_over_that_at_5.4_Å_eV": {"rev-vdW-DF2": -0.56, "RPBE": -0.66, "BEEF-vdW": -0.61, "r²SCAN+rVV10": -0.71, "range": "0.15 eV, 24% of their mean size", "signs": "agree"}, "in_rev-vdW-DF2": {"move_off_the_site_Å": 0.9, "height_over_the_clean_face's_outermost_atoms_Å": -1.46, "nearest_neighbours_Å": {"Si": [2.67, 2.81, 2.82], "Sc": [2.81, 2.81, 2.87, 2.87, 3.35, 3.37, 3.37]}, "bader_charge_e": -0.2, "largest_move_of_a_film_atom_Å": 1.48, "it_and_its_neighbours_Å": "Hf 0.00 0.00 -1.46; Si 0.00 -0.90 1.06; Si 0.00 -2.74 -2.08; Sc -2.21 -1.16 -2.75; Sc 2.21 -1.16 -2.75; Si 0.00 2.57 -0.30; Sc 2.10 0.82 0.32; Sc -2.10 0.82 0.32; Sc 0.00 0.62 -4.75; Sc -1.95 2.52 -2.55; Sc 1.95 2.52 -2.55"}}, {"site_under_the_outermost_atoms_Å": 5.4, "the_guest_lies": "in the site", "formation_energy_eV": {"rev-vdW-DF2": 3.73, "RPBE": 3.67, "BEEF-vdW": 3.74, "r²SCAN+rVV10": 4.02, "range": "0.35 eV, 9% of their mean size", "signs": "agree"}, "in_rev-vdW-DF2": {"move_off_the_site_Å": 0.23, "height_over_the_clean_face's_outermost_atoms_Å": -5.15, "nearest_neighbours_Å": {"Si": [2.62, 2.62], "Sc": [2.83, 2.88, 2.88, 2.88, 2.88, 3.1, 3.1]}, "bader_charge_e": -0.33, "largest_move_of_a_film_atom_Å": 0.3, "it_and_its_neighbours_Å": "Hf 0.00 0.00 -5.15; Si 0.00 1.82 -7.03; Si 0.00 -1.83 -7.03; Sc 0.00 0.00 -2.32; Sc -2.11 1.92 -4.75; Sc 2.11 1.92 -4.75; Sc -2.10 -1.93 -4.75; Sc 2.11 -1.93 -4.75; Sc -1.99 0.00 -7.53; Sc 1.99 0.00 -7.53"}}], "doubts": ["Some of these results are doubtful; see the notes after them."], "notes_on_the_results": {"doubts": ["The state at 0.4 Å may be a magnet, as its test with spin gave no usable energy.", "The state at 2.1 Å has one of the film's atoms 1.5 Å off its site, so its energy includes that rearrangement.", "The state at 5.4 Å may be a magnet, as its test with spin gave no usable energy."]}, "run_times": ["rev-vdW-DF2 single points on a crystal at several volumes in VASP, 3 runs (2 to 4 atoms): 280 to 665 s each on 16 vCPUs (AMD EPYC, Intel Xeon).", "RPBE single points on a crystal at several volumes in VASP, 3 runs (2 to 4 atoms): 23 to 237 s each on 16 vCPUs (AMD EPYC).", "BEEF-vdW single points on a crystal at several volumes in VASP, 3 runs (2 to 4 atoms): 395 to 801 s each on 16 vCPUs (AMD EPYC, Intel Xeon).", "r²SCAN+rVV10 single points on a crystal at several volumes in VASP, 3 runs (2 to 4 atoms): 334 to 716 s each on 16 vCPUs (AMD EPYC, Intel Xeon).", "a search with the learned potential PET-MAD, 4 runs (48 atoms): 39 to 53 s each on 16 vCPUs (AMD EPYC, Intel Xeon).", "rev-vdW-DF2 relaxation of a slab in VASP, with the learned potential PET-MAD choosing the steps, 6 runs (48 atoms): 479 to 764 s each on 16 vCPUs (AMD EPYC, Intel Xeon).", "rev-vdW-DF2 single point on a slab in VASP, with Bader's charges by critic2, 4 runs (48 atoms): 404 to 615 s each on 16 vCPUs (AMD EPYC, Intel Xeon).", "RPBE, BEEF-vdW and r²SCAN+rVV10 single points on a slab in VASP, 4 runs (48 atoms): 854 to 1,687 s each on 16 vCPUs (AMD EPYC, Intel Xeon).", "rev-vdW-DF2 test for spin in VASP, 4 runs (48 atoms): 1,075 to 1,632 s each on 16 vCPUs (AMD EPYC, Intel Xeon)."]}